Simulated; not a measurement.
{"formula": "C13H14FeO5", "space_group": "P-1", "property": "electric field gradients and quadrupole couplings", "method": {"name": "r²SCAN+rVV10", "program": "dft", "known_error": "In our tests on 74 crystals, 83 quadrupole couplings of various elements lay typically 10% from the measured ones, and within 25% four times in five, though small ones can be far off."}, "notes": ["The gradients are for atoms at rest. Vzz is the tensor's principal value of largest size. A coupling is the size of eQVzz/h, for the isotope's tabulated quadrupole moment Q (Stone, IAEA, INDC(NDS)-0833, 2021). A site's number counts its element's sites in the structure's order.", "Our tests had no ²H. Where water or a CH₃, NH₃ or NH₄ group turns, a measured coupling is an average, and can be far smaller.", "The remaining notes are on the crystal's structure and ground state.", "In a crystal of molecules, the gap in r²SCAN+rVV10 was typically 35 to 45% narrower than by G₀W₀ in our tests."], "caution": "Some of these results are doubtful; see the notes after them.", "structure": {"cell": {"a": 5.992, "b": 7.369, "c": 14.678, "alpha": 78.05, "beta": 89.88, "gamma": 78.69}, "sites": [["Fe", "2i", 0.1358, 0.1479, 0.2318], ["H", "2i", 0.05, 0.2947, 0.5175], ["H", "2i", 0.054, 0.7879, 0.2268], ["H", "2i", 0.1487, 0.3176, 0.6278], ["H", "2i", 0.1701, 0.0908, 0.6023], ["H", "2i", 0.1775, 0.9658, 0.4659], ["H", "2i", 0.1705, 0.387, 0.9601], ["H", "2i", 0.2297, 0.4851, 0.352], ["H", "2i", 0.3243, 0.5075, 0.4625], ["H", "2i", 0.3284, 0.1533, 1.0066], ["H", "2i", 0.427, 0.1645, 0.3761], ["H", "2i", 0.4411, 0.8169, 0.4608], ["H", "2i", 0.3909, 0.9263, 0.7675], ["H", "2i", 0.4686, 0.3448, 0.9889], ["H", "2i", 0.4846, 0.5679, 0.3626], ["C", "2i", 0.0364, 0.8451, 0.8663], ["C", "2i", 0.0635, 0.2321, 0.5921], ["C", "2i", 0.0665, 0.7722, 0.691], ["C", "2i", 0.1587, 0.8524, 0.2659], ["C", "2i", 0.1739, 0.7746, 0.3709], ["C", "2i", 0.2167, 0.3631, 0.1818], ["C", "2i", 0.2919, 0.9019, 0.418], ["C", "2i", 0.313, 0.5713, 0.388], ["C", "2i", 0.3329, 0.2899, 0.9612], ["C", "2i", 0.3546, 0.9046, 0.2213], ["C", "2i", 0.3683, 0.0562, 0.348], ["C", "2i", 0.3855, 0.2651, 0.8648], ["C", "2i", 0.4688, 0.0153, 0.2648], ["O", "2i", 0.1521, 0.8473, 0.9284], ["O", "2i", 0.1913, 0.7177, 0.6385], ["O", "2i", 0.2697, 0.5015, 0.1459], ["O", "2i", 0.2763, 0.3466, 0.7943], ["O", "2i", 0.4195, 0.8677, 0.1345]], "relaxed_in": "r²SCAN+rVV10", "starting_structure": "a measured one from the Crystallography Open Database"}, "values": {"sites": {"Fe": {"Vzz_1e21_V_per_m2": -7.33, "asymmetry": 0.56}, "H1": {"Vzz_1e21_V_per_m2": 2.78, "asymmetry": 0.03, "isotope": "2H", "quadrupole_coupling_size_MHz": 0.192, "highest_NQR_line_MHz": 0.145}, "H2": {"Vzz_1e21_V_per_m2": 2.77, "asymmetry": 0.06, "isotope": "2H", "quadrupole_coupling_size_MHz": 0.192, "highest_NQR_line_MHz": 0.147}, "H3": {"Vzz_1e21_V_per_m2": 2.73, "asymmetry": 0.04, "isotope": "2H", "quadrupole_coupling_size_MHz": 0.189, "highest_NQR_line_MHz": 0.143}, "H4": {"Vzz_1e21_V_per_m2": 2.83, "asymmetry": 0.03, "isotope": "2H", "quadrupole_coupling_size_MHz": 0.195, "highest_NQR_line_MHz": 0.148}, "H5": {"Vzz_1e21_V_per_m2": 2.76, "asymmetry": 0.03, "isotope": "2H", "quadrupole_coupling_size_MHz": 0.191, "highest_NQR_line_MHz": 0.144}, "H6": {"Vzz_1e21_V_per_m2": 2.87, "asymmetry": 0.04, "isotope": "2H", "quadrupole_coupling_size_MHz": 0.198, "highest_NQR_line_MHz": 0.15}, "H7": {"Vzz_1e21_V_per_m2": 2.79, "asymmetry": 0.03, "isotope": "2H", "quadrupole_coupling_size_MHz": 0.193, "highest_NQR_line_MHz": 0.146}, "H8": {"Vzz_1e21_V_per_m2": 2.78, "asymmetry": 0.02, "isotope": "2H", "quadrupole_coupling_size_MHz": 0.192, "highest_NQR_line_MHz": 0.145}, "H9": {"Vzz_1e21_V_per_m2": 2.74, "asymmetry": 0.04, "isotope": "2H", "quadrupole_coupling_size_MHz": 0.189, "highest_NQR_line_MHz": 0.144}, "H10": {"Vzz_1e21_V_per_m2": 2.84, "asymmetry": 0.06, "isotope": "2H", "quadrupole_coupling_size_MHz": 0.196, "highest_NQR_line_MHz": 0.15}, "H11": {"Vzz_1e21_V_per_m2": 2.7, "asymmetry": 0.03, "isotope": "2H", "quadrupole_coupling_size_MHz": 0.186, "highest_NQR_line_MHz": 0.141}, "H12": {"Vzz_1e21_V_per_m2": 2.89, "asymmetry": 0.05, "isotope": "2H", "quadrupole_coupling_size_MHz": 0.199, "highest_NQR_line_MHz": 0.152}, "H13": {"Vzz_1e21_V_per_m2": 2.81, "asymmetry": 0.03, "isotope": "2H", "quadrupole_coupling_size_MHz": 0.194, "highest_NQR_line_MHz": 0.147}, "H14": {"Vzz_1e21_V_per_m2": 2.76, "asymmetry": 0.03, "isotope": "2H", "quadrupole_coupling_size_MHz": 0.191, "highest_NQR_line_MHz": 0.144}, "C1": {"Vzz_1e21_V_per_m2": -6.58, "asymmetry": 0.11}, "C2": {"Vzz_1e21_V_per_m2": 0.6, "asymmetry": 0.34}, "C3": {"Vzz_1e21_V_per_m2": -6.64, "asymmetry": 0.05}, "C4": {"Vzz_1e21_V_per_m2": 1.89, "asymmetry": 0.52}, "C5": {"Vzz_1e21_V_per_m2": 0.54, "asymmetry": 0.72}, "C6": {"Vzz_1e21_V_per_m2": -6.66, "asymmetry": 0.09}, "C7": {"Vzz_1e21_V_per_m2": -0.69, "asymmetry": 0.87}, "C8": {"Vzz_1e21_V_per_m2": 0.71, "asymmetry": 0.43}, "C9": {"Vzz_1e21_V_per_m2": 1.11, "asymmetry": 0.2}, "C10": {"Vzz_1e21_V_per_m2": -3.6, "asymmetry": 0.56}, "C11": {"Vzz_1e21_V_per_m2": 2.25, "asymmetry": 0.3}, "C12": {"Vzz_1e21_V_per_m2": -4.07, "asymmetry": 0.74}, "C13": {"Vzz_1e21_V_per_m2": 3.11, "asymmetry": 0.18}, "O1": {"Vzz_1e21_V_per_m2": 1.31, "asymmetry": 0.32, "Vzz_axis": "at 89° to its shortest bond (to C)", "isotope": "17O", "quadrupole_coupling_size_MHz": 0.81, "highest_NQR_line_MHz": 0.238}, "O2": {"Vzz_1e21_V_per_m2": -0.98, "asymmetry": 0.77, "Vzz_axis": "towards a neighbouring C", "isotope": "17O", "quadrupole_coupling_size_MHz": 0.604, "highest_NQR_line_MHz": 0.166}, "O3": {"Vzz_1e21_V_per_m2": 1.27, "asymmetry": 0.6, "Vzz_axis": "at 89° to its shortest bond (to C)", "isotope": "17O", "quadrupole_coupling_size_MHz": 0.787, "highest_NQR_line_MHz": 0.222}, "O4": {"Vzz_1e21_V_per_m2": -15.1, "asymmetry": 0.1, "Vzz_axis": "at 88° to its shortest bond (to C)", "isotope": "17O", "quadrupole_coupling_size_MHz": 9.37, "highest_NQR_line_MHz": 2.81}, "O5": {"Vzz_1e21_V_per_m2": 16.3, "asymmetry": 0.53, "Vzz_axis": "at 35° to its shortest bond (to C)", "isotope": "17O", "quadrupole_coupling_size_MHz": 10.1, "highest_NQR_line_MHz": 2.89}}}, "ground_state": {"method": "r²SCAN+rVV10", "program": "dft", "energy_above_hull_meV_per_atom": 218, "magnetic_order": "none"}, "notes_on_the_results": {"notes": ["By Löwdin's projections, O1's p orbital along the axis of Vzz holds 1.49 electrons, and the two across it 1.54 each on average; O4's p orbital along the axis of Vzz holds 1.81 electrons, and the two across it 1.47 each on average; O5's p orbital along the axis of Vzz holds 1.27 electrons, and the two across it 1.71 each on average. These counts move charge from anions to cations, so they compare only between sites with like neighbours, and to about 0.03 electron. In our tests such counts followed large changes of a gradient, but not always those of about 10%.", "Where the asymmetry is near 1, Vzz's sign and axis say little.", "The remaining notes are on the crystal's structure and ground state.", "Its volume ends 6% smaller than in the measured structure from which it began. The calculation leaves out thermal and zero-point expansion."]}, "run_times": {"this_property": ["r²SCAN+rVV10 single point with electric field gradients (66 atoms, 72 k-points): 70 s on 16 vCPUs (Intel Xeon).", "r²SCAN+rVV10 single point (66 atoms, 72 k-points): 55 s on 16 vCPUs (Intel Xeon).", "Together these used 33 vCPU-minutes."]}}